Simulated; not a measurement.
{"formula": "MgV2Br6", "space_group": "C2/m", "property": "electric field gradients and quadrupole couplings", "method": {"name": "r²SCAN+U+rVV10 (U = 1 eV on V)", "program": "dft", "known_error": "In our tests on 74 crystals, none a known magnet or with a U, 83 quadrupole couplings lay typically 10% from the measured ones, but small ones can be far off, and in four salts with nearly degenerate d orbitals Fe's Mössbauer splittings were mostly 1.6 to 3 times too large."}, "notes": ["The gradients are for atoms at rest. Vzz is the tensor's principal value of largest size. A coupling is the size of eQVzz/h, for the isotope's tabulated quadrupole moment Q (Stone, IAEA, INDC(NDS)-0833, 2021). A site's number counts its element's sites in the structure's order.", "The gradients are those of the magnetic state, whose order, uneven filling of the orbitals or slight distortion can give a site a gradient or an asymmetry that the structure's symmetry forbids. Where it makes a site's atoms differ, the largest is given. An NQR line leaves out the hyperfine field of that order, which would split it.", "The remaining notes are on the crystal's structure and ground state.", "In our tests on five chlorides and bromides, the gap in r²SCAN with a U was up to 1.5 eV too narrow.", "r²SCAN+U+rVV10 can choose the wrong magnetic order, or give one to a crystal that really has none."], "caution": "Some of these results are doubtful; see the notes after them.", "values": {"sites": {"Mg": {"Vzz_1e21_V_per_m2": 0.113, "asymmetry": 0.19, "isotope": "25Mg", "quadrupole_coupling_size_MHz": 0.544, "highest_NQR_line_MHz": 0.162}, "V": {"Vzz_1e21_V_per_m2": 0.157, "asymmetry": 0.84, "isotope": "51V", "quadrupole_coupling_size_MHz": 0.197, "highest_NQR_line_MHz": 0.039}, "Br1": {"Vzz_1e21_V_per_m2": -4.16, "asymmetry": 0.39, "Vzz_axis": "at 70° to its shortest bond (to V)", "isotope": "79Br", "quadrupole_coupling_size_MHz": 31.0, "highest_NQR_line_MHz": 15.9}, "Br2": {"Vzz_1e21_V_per_m2": -3.18, "asymmetry": 0.31, "Vzz_axis": "at 55° to its shortest bond (to V)", "isotope": "79Br", "quadrupole_coupling_size_MHz": 23.7, "highest_NQR_line_MHz": 12.0}, "Br3": {"Vzz_1e21_V_per_m2": 3.81, "asymmetry": 0.76, "Vzz_axis": "at 20° to its shortest bond (to V)", "isotope": "79Br", "quadrupole_coupling_size_MHz": 28.4, "highest_NQR_line_MHz": 15.5}}}, "structure": {"cell": {"a": 14.112, "b": 3.784, "c": 9.054, "beta": 105.44}, "sites": [["Mg", "2a", 0, 0, 0], ["V", "4i", 0.333, 0, 0.6659], ["Br", "4i", 0.0315, 0, 0.3038], ["Br", "4i", 0.3025, 0, 0.3646], ["Br", "4i", 0.3635, 0, 0.9678]], "relaxed_in": "r²SCAN+U+rVV10 (U = 1 eV on V)", "starting_structure": "a calculated one from the Alexandria database"}, "ground_state": {"method": "r²SCAN+U+rVV10", "program": "dft", "energy_above_hull_meV_per_atom": 0, "magnetic_order": "antiferromagnetic"}, "notes_on_the_results": {"notes": ["By Löwdin's projections, Br1's p orbital along the axis of Vzz holds 1.89 electrons, and the two across it 1.83 each on average; Br2's p orbital along the axis of Vzz holds 1.84 electrons, and the two across it 1.81 each on average; Br3's p orbital along the axis of Vzz holds 1.83 electrons, and the two across it 1.89 each on average. These counts move charge from anions to cations, so they compare only between sites with like neighbours, and to about 0.03 electron. In our tests an imbalance of under 0.2 electron followed the gradient poorly.", "Where the asymmetry is near 1, Vzz's sign and axis say little.", "The remaining notes are on the crystal's structure and ground state.", "In its magnetic order, a distortion strains the crystal by up to 0.3% and shifts atoms by up to 0.02 Å, which is averaged out in the structure that is given."]}, "run_times": {"this_property": ["r²SCAN+U+rVV10 single point with electric field gradients (18 atoms, 96 k-points, spin-polarised): 15 s on 16 vCPUs (AMD EPYC).", "r²SCAN+U+rVV10 single point (18 atoms, 96 k-points, spin-polarised): 23 s on 16 vCPUs (AMD EPYC).", "Together these used 10 vCPU-minutes."]}}